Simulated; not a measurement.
{"formula": "Ba8Ag2Al", "space_group": "Cm", "property": "orbital make-up of the electronic states", "method": {"name": "r²SCAN, with Löwdin's projections of the states", "program": "our DFT code", "known_error": "In our tests on 61 crystals, our DFT code and VASP agreed within 0.05 eV on a centre and 1 point on a share nine times in ten, but another choice of orbitals often changes a share by 10 to 60% of itself, and typically moves a centre by 0.1 eV, or by 0.3 for an early metal's d and 0.7 for a metal's p."}, "notes": ["Our DFT code projects the states on free atoms' orbitals, made orthogonal by Löwdin's method, and our own script averages over energy, so counts and shares are approximate.", "A shell's centre is the mean energy of the middle 80% of its filled states, over all its element's atoms, and its marks are the means around their 10% and 90% points. Its count includes its share of the bonds, so a formally empty shell has one too.", "Energies are from the Fermi level, and states are counted down to −12 eV, or −17 for Ba 5p and Al 3p. A shell may have gaps between its marks, so its centre is a mean and needn't be a level. Weight in a distant band can pull a mark far out, and the centre too.", "Densities of states are of both spins, and are converged to about 5%, except beside narrow peaks and in dips. Those at the Fermi level are averaged over about 0.1 eV, so beside a steep edge they take in its tail.", "The rest of the states lies in shells that aren't named, such as most elements' outer s, or in no orbital, as between the atoms. Most metals' empty p shells aren't projected on, so their neighbours' counts and shares take in part of that weight.", "The empty d shell of Ba is projected on for the shares, and not for the counts.", "The d shell of Ba is wide enough to take in part of the neighbours' states, so its weight at the Fermi level can be too high.", "These states are calculated without spin–orbit coupling, which would split Ba 5p.", "The remaining notes are on the crystal's structure and ground state.", "r²SCAN can give a metal moments that are too large, or that the real one lacks, and can choose the wrong order."], "caution": "The crystal's structure or ground state is in some doubt; see the notes after the results.", "structure": {"cell": {"a": 10.134, "b": 14.842, "c": 7.73, "beta": 107.57}, "sites": [["Ba", "2a", 0, 0, 0], ["Ba", "2a", 0.2978, 0, 0.6074], ["Ba", "4b", 0.1339, 0.2947, 0.7797], ["Ba", "4b", 0.35, 0.3684, 0.3948], ["Ba", "4b", 0.4318, 0.1403, 0.1618], ["Ag", "4b", 0.1523, 0.1819, 0.3166], ["Al", "2a", 0.6503, 0, 0.0201]], "relaxed_in": "r²SCAN", "starting_structure": "a calculated one from the Alexandria database"}, "values": {"filled_shells": {"Ba 5p": {"electrons_per_atom": 6.0, "centre_eV": -14.62, "lower_mark_eV": -14.9, "upper_mark_eV": -14.4}, "Ag 4d": {"electrons_per_atom": 9.9, "centre_eV": -4.84, "lower_mark_eV": -5.0, "upper_mark_eV": -4.7}, "Al 3p": {"electrons_per_atom": 3.4, "centre_eV": -0.79, "lower_mark_eV": -2.8, "upper_mark_eV": -0.2}}, "states_at_the_fermi_level_per_eV_per_atom": 0.9, "mean_states_per_eV_per_atom_in_ranges_from_the_fermi_level": {"−1.5 to 0 eV": 0.86, "−0.3 to 0 eV": 1.02, "0 to 0.3 eV": 1.09, "0 to 1.5 eV": 1.46}, "shares_at_the_fermi_level_percent": {"Ba 5d": 71, "Al 3p": 9, "the rest": 19}, "states_at_the_fermi_level_per_eV_per_atom_of_its_element": {"Ba 5d": 0.88, "Ag 4d": 0.022, "Al 3p": 0.89}}, "ground_state": {"method": "r²SCAN", "program": "our DFT code", "energy_above_hull_meV_per_atom": 84, "magnetic_order": "ferromagnetic", "kind_of_order_is_decided_in_this_method": false}, "notes_on_the_results": {"notes": ["Within 1.5 eV of the Fermi level the density of states, per eV and atom and averaged over about 0.1 eV, is highest (1.92) at +1.00 eV. Within 1.5 eV of the Fermi level it is lowest (0.50) at the lower end of that range.", "The remaining notes are on the crystal's structure and ground state.", "The magnetic order is undecided, since no order with opposed spins was tried."]}, "run_times": {"this_property": ["Our DFT code, r²SCAN single point with density of states, 2 runs (11 atoms, 5×5×5 k-mesh, 576-point k-mesh for the density of states, spin-polarised): 19 to 21 min each on 16 vCPUs (Intel Xeon).", "Of these, the runs added for the analysis of the shells (methods run: r²SCAN) used 5.6 vCPU-hours.", "Of these, the runs added for the analysis of the Fermi level (methods run: r²SCAN) used 5.2 vCPU-hours.", "A calculation may also rest on runs that weren't added for it."]}}